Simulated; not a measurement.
{"material": "AlN with Be on 12.5% of the cation sites and compensating vacancies on 4.17% of the N sites, stress-free", "series": ["AlN with 6 X on cation sites and 2 anion vacancies, in a cell of 48 formula units, stress-free: the element X changes", "AlN with 3n Be on cation sites and n anion vacancies, in a cell of 48 formula units, stress-free: the number n changes", "Wurtzites with 6 Be on cation sites and 2 anion vacancies, in a cell of 48 formula units, stress-free: the host changes"], "method": "Plane-wave PAW DFT in our DFT code, with static nuclei, in a neutral periodic cell of 48 formula units, Al42Be6N46. Structures were searched with the learned potential PET-MAD, which also proposed the steps, and relaxed on r²SCAN+rVV10's forces at the k-point (¼, ¼, ¼). Values in r²SCAN, PBEsol and LDA are each relaxed again in that functional, on its own lattice, and HSE06's are single points on the r²SCAN+rVV10 structures. Energies, gaps and charges are taken on four k-points that include Γ, after a search for lower electronic states, which also tries spin in the main method, and in the others if the gap is narrow. A gap is between the last filled and the first empty level there, a defect's included. The smooth cutoff is centred at 570 eV, or 510 eV in HSE06. The cell's size and c/a are free, and it keeps its hexagonal or cubic shape. The cations are in one fixed quasi-random arrangement. Coordinations are Hoppe's effective ones, with their weighted bond lengths. PET-MAD tried each compensating vacancy or guest anion on each site in turn, separately in each stress-free phase. The layered structure is the wurtzite's own cell, relaxed with each column's mean buckling held at zero, so it needn't be a minimum. Rock salt and zinc blende have a quasi-random arrangement of their own. Two cells' levels are lined up by the mean electrostatic potential at their N atoms. There is no vibrational, surface or interface energy.", "known_errors": ["The checks against measurements give mean differences, for r²SCAN+rVV10 unless another method is named. Our marks were set beforehand. A value's is in brackets, and changes between compositions or stresses have to be within 50% of their size, with 80% going the right way.", "The lattice constant a, against AlScN and GaScN films: 0.8% off on 13 values (mark 1%); the changes are 31% off; 9 of 9 go the right way. This met our marks.", "The ratio c/a, against AlScN, AlBN, GaScN and ZnMgO films: 0.9% off on 20 values (mark 1.5%); the changes are 33% off; 12 of 12 go the right way. This met our marks.", "The HSE06 gap, against AlScN, AlBN, AlYN and ZnMgO films: 12% off on 13 values (mark 10%); the changes are 39% off; 7 of 8 go the right way. This missed our marks.", "The dopant's share past which rock salt is lower than wurtzite, against where it first appears in films: 33% off on 4 values (mark 25%). This missed our marks. It's 49% against 35 to 40% in AlScN, 37% against 58% in ZnMgO, and 19% against 30% in AlCrN.", "Other dopants weren't checked, nor the effects of vacancies or strain.", "VASP's r²SCAN+rVV10 differs by 1% on 7 energies (of 339 meV per formula unit on average).", "In undoped crystals, on 33 energies (of 350 meV per formula unit on average), the differences from the RPA are 3% for r²SCAN+rVV10, 5% for r²SCAN, 9% for PBEsol, 6% for LDA and 4% for HSE06.", "A doped cell's stress-free phases are searched twice, the second time harder. So a lower form may remain.", "Another quasi-random arrangement of the dopants changed 36 energies between phases by 5% on average, and 27 meV per formula unit at most."], "energy_over_the_wurtzite_phase_meV_per_formula_unit": {"layered hexagonal (held flat)": {"r²SCAN+rVV10": 203.8, "r²SCAN": 213.9, "PBEsol": 174.3, "LDA": 171.3, "HSE06": 206.2, "methods_agree_on_the_sign": "yes"}, "rock salt": {"r²SCAN+rVV10": 325.6, "r²SCAN": 363.7, "PBEsol": 235.7, "LDA": 223.6, "HSE06": 320.7, "methods_agree_on_the_sign": "yes"}, "zinc blende": {"r²SCAN+rVV10": 85.5, "r²SCAN": 86.4, "PBEsol": 78.6, "LDA": 80.1, "HSE06": 90.7, "methods_agree_on_the_sign": "yes"}}, "lowest_of_these": {"r²SCAN+rVV10": "wurtzite", "r²SCAN": "wurtzite", "PBEsol": "wurtzite", "LDA": "wurtzite", "HSE06": "wurtzite"}, "changes": {"from": "AlN, stress-free", "the layered hexagonal (held flat) phase's energy over the wurtzite phase's, in meV per formula unit": {"r²SCAN+rVV10": -13.6, "r²SCAN": -13.5, "PBEsol": -10.4, "LDA": -9.9, "HSE06": -9.7, "methods_agree_on_the_sign": "yes"}, "the rock salt phase's energy over the wurtzite phase's, in meV per formula unit": {"r²SCAN+rVV10": 24.7, "r²SCAN": 21.5, "PBEsol": 27.0, "LDA": 29.6, "HSE06": 30.3, "methods_agree_on_the_sign": "yes"}, "the zinc blende phase's energy over the wurtzite phase's, in meV per formula unit": {"r²SCAN+rVV10": 37.6, "r²SCAN": 38.1, "PBEsol": 34.1, "LDA": 35.0, "HSE06": 38.4, "methods_agree_on_the_sign": "yes"}, "the wurtzite phase's gap, in eV": {"r²SCAN+rVV10": -2.46, "r²SCAN": -2.35, "PBEsol": -2.03, "LDA": -2.33, "HSE06": -2.35, "methods_agree_on_the_sign": "yes"}, "the wurtzite phase's last filled and first empty levels, in eV": {"HSE06": [0.24, -2.11]}}, "phases": {"wurtzite": {"search": "PET-MAD relaxed 187 starts, of which 171 kept this phase, and r²SCAN+rVV10 refined 2.", "r²SCAN+rVV10": {"a_A": 3.09, "c_A": 4.937, "c_over_a": 1.598, "mean_u": 0.3835, "least_and_most_buckling_of_a_column_A": [0.1, 0.74], "volume_per_cation_site_A3": 20.41, "by_element": {"Al": {"coordination": 3.9, "bond_A": 1.882, "bader_charge_e": 2.5}, "Be": {"coordination": 3.1, "bond_A": 1.712, "bader_charge_e": 1.72}, "N": {"coordination": 3.9, "bond_A": 1.857, "bader_charge_e": -2.5}}}, "r²SCAN": {"a_A": 3.094, "c_A": 4.944}, "PBEsol": {"a_A": 3.099, "c_A": 4.946}, "LDA": {"a_A": 3.074, "c_A": 4.906}, "gap_eV": {"r²SCAN+rVV10": 2.43, "r²SCAN": 2.55, "PBEsol": 2.08, "LDA": 2.09, "HSE06": 3.28}, "lowest_sites_found": [{"what": "anion vacancy", "bonded_sites": ["Al", "Be", "Be", "Be"], "nearest_dopant_A": 1.9, "nearest_vacancy_A": 5.8}, {"what": "anion vacancy", "bonded_sites": ["Al", "Al", "Be", "Be"], "nearest_dopant_A": 1.9, "nearest_vacancy_A": 5.8}]}, "layered hexagonal (held flat)": {"r²SCAN+rVV10": {"a_A": 3.273, "c_A": 4.11, "c_over_a": 1.256, "mean_u": 0.5, "least_and_most_buckling_of_a_column_A": [0.0, 0.0], "volume_per_cation_site_A3": 19.06, "by_element": {"Al": {"coordination": 4.6, "bond_A": 1.931, "bader_charge_e": 2.52}, "Be": {"coordination": 3.2, "bond_A": 1.772, "bader_charge_e": 1.74}, "N": {"coordination": 4.5, "bond_A": 1.913, "bader_charge_e": -2.53}}}, "r²SCAN": {"a_A": 3.276, "c_A": 4.117}, "PBEsol": {"a_A": 3.284, "c_A": 4.115}, "LDA": {"a_A": 3.259, "c_A": 4.073}, "gap_eV": {"r²SCAN+rVV10": 1.54, "r²SCAN": 1.61, "PBEsol": 1.16, "LDA": 1.2, "HSE06": 2.26}, "last_filled_and_first_empty_levels'_shifts_from_the_wurtzite_phase_eV": {"HSE06": [0.98, -0.04]}}, "rock salt": {"search": "PET-MAD relaxed 171 starts, of which 171 kept this phase, and r²SCAN+rVV10 refined 14.", "r²SCAN+rVV10": {"a_A": 4.024, "volume_per_cation_site_A3": 16.3, "by_element": {"Al": {"coordination": 5.7, "bond_A": 2.001, "bader_charge_e": 2.54}, "Be": {"coordination": 3.7, "bond_A": 1.816, "bader_charge_e": 1.74}, "N": {"coordination": 5.6, "bond_A": 1.98, "bader_charge_e": -2.54}}}, "r²SCAN": {"a_A": 4.03}, "PBEsol": {"a_A": 4.032}, "LDA": {"a_A": 3.997}, "gap_eV": {"r²SCAN+rVV10": 1.93, "r²SCAN": 2.01, "PBEsol": 1.43, "LDA": 1.44, "HSE06": 2.58}, "last_filled_and_first_empty_levels'_shifts_from_the_wurtzite_phase_eV": {"HSE06": [0.68, -0.03]}, "lowest_sites_found": [{"what": "anion vacancy", "bonded_sites": ["Al", "Al", "Al", "Al", "Be", "Be"], "nearest_dopant_A": 2.0, "nearest_vacancy_A": 2.8}, {"what": "anion vacancy", "bonded_sites": ["Al", "Al", "Al", "Al", "Be", "Be"], "nearest_dopant_A": 2.0, "nearest_vacancy_A": 2.8}]}, "zinc blende": {"search": "PET-MAD relaxed 171 starts, of which 171 kept this phase, and r²SCAN+rVV10 refined 2.", "r²SCAN+rVV10": {"a_A": 4.341, "volume_per_cation_site_A3": 20.45, "by_element": {"Al": {"coordination": 3.9, "bond_A": 1.881, "bader_charge_e": 2.48}, "Be": {"coordination": 3.3, "bond_A": 1.737, "bader_charge_e": 1.72}, "N": {"coordination": 3.9, "bond_A": 1.86, "bader_charge_e": -2.49}}}, "r²SCAN": {"a_A": 4.347}, "PBEsol": {"a_A": 4.351}, "LDA": {"a_A": 4.316}, "gap_eV": {"r²SCAN+rVV10": 2.17, "r²SCAN": 2.27, "PBEsol": 1.8, "LDA": 1.81, "HSE06": 2.97}, "last_filled_and_first_empty_levels'_shifts_from_the_wurtzite_phase_eV": {"HSE06": [-0.11, -0.42]}, "lowest_sites_found": [{"what": "anion vacancy", "bonded_sites": ["Al", "Al", "Be", "Be"], "nearest_dopant_A": 1.9, "nearest_vacancy_A": 6.9}, {"what": "anion vacancy", "bonded_sites": ["Al", "Al", "Be", "Be"], "nearest_dopant_A": 1.9, "nearest_vacancy_A": 6.9}]}}, "r²SCAN+rVV10_structure_of_the_wurtzite_phase": {"cell_A": [[9.27, 0.0, 0.0], [0.0, 10.704, 0.0], [0.0, 0.0, 9.874]], "fractional_positions": {"Al": "0.0006 0.9984 0.0012; 0.1687 0.2471 0.0029; 0.0011 0.1659 0.2515; 0.1638 0.4172 0.2503; 0.0057 0.9984 0.4998; 0.1729 0.2497 0.4977; 0.9994 0.1616 0.7505; 0.1374 0.4023 0.7610; 0.9937 0.5010 0.0077; 0.1660 0.7496 0.9997; 0.9938 0.6655 0.2537; 0.1687 0.9143 0.2565; 0.0047 0.5019 0.4951; 0.1731 0.7485 0.5044; 0.0029 0.6688 0.7526; 0.1703 0.9170 0.7463; 0.3332 0.9981 0.9988; 0.4992 0.2489 0.9962; 0.3329 0.1590 0.2559; 0.4683 0.4009 0.2613; 0.4974 0.2495 0.5037; 0.3362 0.1653 0.7477; 0.3351 0.5036 0.9910; 0.5009 0.7502 0.0033; 0.3365 0.6681 0.2513; 0.4986 0.9174 0.2560; 0.4920 0.7492 0.5009; 0.4967 0.9183 0.7464; 0.6660 0.9999 0.0016; 0.8335 0.2522 0.0051; 0.6700 0.1698 0.2526; 0.6617 0.9993 0.5000; 0.8340 0.2492 0.4972; 0.6680 0.1652 0.7500; 0.8353 0.4134 0.7410; 0.6634 0.5010 0.9301; 0.8293 0.7490 0.0064; 0.8327 0.9175 0.2520; 0.6633 0.5020 0.4970; 0.8332 0.7508 0.4986; 0.6590 0.6734 0.7434; 0.8328 0.9153 0.7510", "Be": "0.3343 0.9979 0.5044; 0.5319 0.3915 0.7584; 0.3315 0.5038 0.4579; 0.3334 0.7082 0.7679; 0.8721 0.3971 0.2708; 0.6649 0.7076 0.2710", "N": "0.0010 0.9994 0.1927; 0.1697 0.2498 0.1931; 0.0029 0.1677 0.4420; 0.1767 0.4201 0.4425; 0.9999 0.9977 0.6920; 0.1674 0.2498 0.6909; 0.9998 0.1676 0.9427; 0.1647 0.4176 0.9422; 0.9922 0.4950 0.1977; 0.1653 0.7470 0.1915; 0.0016 0.6685 0.4441; 0.1736 0.9162 0.4461; 0.0006 0.5011 0.6882; 0.1742 0.7459 0.6972; 0.9966 0.6654 0.9450; 0.1661 0.9162 0.9398; 0.3331 0.9973 0.1891; 0.5007 0.2496 0.1884; 0.3359 0.1625 0.4443; 0.4928 0.4207 0.4418; 0.3334 0.0021 0.6875; 0.5020 0.2549 0.6937; 0.3332 0.1660 0.9401; 0.4951 0.4135 0.9271; 0.3335 0.5004 0.1840; 0.5074 0.7477 0.1953; 0.3324 0.6570 0.4411; 0.4940 0.9173 0.4452; 0.4890 0.7490 0.6929; 0.3341 0.6689 0.9347; 0.5007 0.9164 0.9405; 0.6663 0.0029 0.1931; 0.8358 0.2585 0.1965; 0.6655 0.1685 0.4427; 0.8336 0.4176 0.4382; 0.6669 0.9997 0.6922; 0.8357 0.2480 0.6892; 0.6685 0.1679 0.9423; 0.8341 0.4160 0.9356; 0.8236 0.7478 0.1977; 0.6643 0.6683 0.4391; 0.8334 0.9188 0.4428; 0.6597 0.4960 0.7030; 0.8326 0.7484 0.6907; 0.6652 0.6688 0.9373; 0.8328 0.9155 0.9433"}}, "run_times": ["one phase's search with PET-MAD, and its r²SCAN+rVV10 relaxations in our DFT code, 6 runs (94 atoms): 274 to 1,671 s each on 8 vCPUs (AMD EPYC, Intel Xeon).", "one route's r²SCAN+rVV10 relaxations and elastic bands in our DFT code, with starts and steps from PET-MAD (94 atoms): 268 s on 8 vCPUs (Intel Xeon).", "r²SCAN+rVV10 single points in our DFT code, with a search for lower electronic states and Bader charges (94 atoms): 371 s on 8 vCPUs (Intel Xeon).", "the phases, bands and saddle relaxed again in r²SCAN, in our DFT code, with steps from PET-MAD (94 atoms): 184 s on 8 vCPUs (Intel Xeon).", "r²SCAN single points in our DFT code, with a search for lower electronic states (94 atoms): 134 s on 8 vCPUs (Intel Xeon).", "the phases, bands and saddle relaxed again in PBEsol, in our DFT code, with steps from PET-MAD (94 atoms): 184 s on 8 vCPUs (Intel Xeon).", "PBEsol single points in our DFT code, with a search for lower electronic states (94 atoms): 55 s on 8 vCPUs (Intel Xeon).", "the phases, bands and saddle relaxed again in LDA, in our DFT code, with steps from PET-MAD (94 atoms): 180 s on 8 vCPUs (Intel Xeon).", "LDA single points in our DFT code, with a search for lower electronic states (94 atoms): 41 s on 8 vCPUs (Intel Xeon).", "HSE06 single points in our DFT code, with a search for lower electronic states (94 atoms): 357 s on 16 vCPUs (Intel Xeon)."]}